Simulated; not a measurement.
{"material": "amorphous Ga₀.₆Al₀.₄O₁.₅ on monolayer MoS₂", "family": "amorphous insulators on monolayer channels", "design": {"channel": "MoS2", "host": "Ga", "guest": "Al", "share": 0.4, "nitrogen": 0}, "what": "one cell of amorphous Ga₀.₆Al₀.₄O₁.₅", "formula": "Al20Ga30O75", "method": "Quenched from the melt with the learned potential PET-MAD, which also gave the vibrations, and relaxed with its cell in r²SCAN (our DFT code). The gap with vibrations is from one snapshot, so its difference from the gap at rest is noisy. A gap is at Γ. It passes over one filled level for every 20 anions, and up to as many empty ones that are spread over fewer than ten atoms. The optical permittivity is from r²SCAN in VASP.", "check_against_measurements": {"summary": "This method failed its check, against 20 barriers for holes by photoemission on MoS₂ and WS₂ of one or more layers. A change of insulator was 1.31 eV off (root mean square), where 0.5 was allowed and predicting no change gives 1.28. The values were 1.0 eV off, and the worst, one each of TiO₂ and ZnO, 2.5 eV. Three changes of channel on silica were 0.95 eV off, against 0.57. Six conduction edges by internal photoemission were from 0.4 eV too low to 1.4 eV too high. These figures are from before hydrogen was tethered to the anions in the melt. The channel's gap, which the barrier for electrons subtracts, is unchecked, as are the density, the permittivity and the bonds.", "properties": {}}, "caveats": ["By our own rule, a cell is partly crystallised if its cations' strongest Bragg peak is over half a perfect crystal's. Glassy ones have 0.15 to 0.4 of it, and some lie between.", "The hybrid's gaps of these glasses can miss those of real films by about 2 eV either way. Silica's is 9.9 eV against a measured 8.9 (Afanas'ev and Stesmans, 2000)."], "quench_ps": 14.4, "partly_crystallised": false, "density_g_cm3": 4.156, "optical_permittivity_zz": 3.026, "gap_ev": {"r2scan": 3.304, "hse06": 4.459, "dielectric_dependent_pbe0": 6.019, "dielectric_dependent_pbe0_with_vibrations": 5.778}, "cations": {"Al": {"anions_around": 4.4, "median_bond_angstrom": 1.791}, "Ga": {"anions_around": 4.433, "median_bond_angstrom": 1.891}}, "largest_force_left_ev_angstrom": 0.032, "structure_from_learned_potential": {"lattice_angstrom": [[11.555, 0.0, 0.0], [0.0, 11.555, 0.0], [0.0, 0.0, 11.555]], "sites_fractional": [["Ga", 0.1306, 0.8226, 0.7678], ["O", 0.8554, 0.5461, 0.8747], ["O", 0.372, 0.2851, 0.2602], ["O", 0.0196, 0.011, 0.9913], ["O", 0.0602, 0.8529, 0.6218], ["O", 0.0249, 0.4558, 0.0452], ["O", 0.4017, 0.2452, 0.9695], ["Ga", 0.7835, 0.6571, 0.4543], ["O", 0.6205, 0.658, 0.4197], ["O", 0.7636, 0.386, 0.9934], ["O", 0.3484, 0.1974, 0.4753], ["O", 0.5367, 0.1039, 0.1278], ["O", 0.1622, 0.9329, 0.3924], ["O", 0.0608, 0.2089, 0.104], ["Ga", 0.6211, 0.0735, 0.7876], ["O", 0.7766, 0.7989, 0.3456], ["Ga", 0.6981, 0.5166, 0.8577], ["Al", 0.1667, 0.9512, 0.9681], ["Ga", 0.9237, 0.6896, 0.9114], ["Ga", 0.0275, 0.4482, 0.2096], ["O", 0.9734, 0.6021, 0.2539], ["Ga", 0.4653, 0.8589, 0.5525], ["Ga", 0.1632, 0.5716, 0.046], ["Al", 0.3731, 0.1128, 0.8959], ["Ga", 0.6198, 0.7945, 0.3302], ["Ga", 0.454, 0.2383, 0.1335], ["Al", 0.9486, 0.7166, 0.1556], ["O", 0.5458, 0.7701, 0.6486], ["O", 0.971, 0.326, 0.5992], ["Al", 0.0431, 0.6, 0.3914], ["Al", 0.758, 0.9171, 0.8814], ["Al", 0.6687, 0.4542, 0.0933], ["O", 0.6936, 0.2526, 0.2605], ["O", 0.117, 0.2227, 0.3645], ["Ga", 0.2609, 0.1822, 0.3351], ["Ga", 0.7696, 0.2215, 0.9443], ["Al", 0.1204, 0.5631, 0.7741], ["O", 0.1699, 0.9248, 0.1304], ["O", 0.3295, 0.136, 0.7473], ["O", 0.947, 0.0657, 0.2661], ["Ga", 0.3191, 0.4303, 0.6069], ["O", 0.9225, 0.9359, 0.4694], ["Al", 0.8614, 0.9357, 0.3256], ["O", 0.1863, 0.5498, 0.6335], ["Ga", 0.6838, 0.1158, 0.1743], ["O", 0.0401, 0.6844, 0.0369], ["Al", 0.2997, 0.7034, 0.9084], ["O", 0.9521, 0.6815, 0.4749], ["O", 0.4184, 0.01, 0.5627], ["O", 0.1175, 0.1044, 0.5926], ["Ga", 0.3235, 0.9496, 0.1577], ["Al", 0.5035, 0.654, 0.743], ["O", 0.9154, 0.2679, 0.8956], ["Al", 0.9312, 0.8073, 0.557], ["Al", 0.4094, 0.717, 0.1627], ["O", 0.6208, 0.2363, 0.8696], ["O", 0.9036, 0.3528, 0.2496], ["O", 0.6364, 0.5761, 0.0053], ["O", 0.1898, 0.328, 0.6209], ["Ga", 0.0763, 0.9804, 0.5121], ["O", 0.6543, 0.858, 0.9816], ["O", 0.3128, 0.654, 0.0605], ["Al", 0.5204, 0.3336, 0.9354], ["Ga", 0.759, 0.3867, 0.3351], ["O", 0.7903, 0.7566, 0.5897], ["O", 0.5715, 0.1658, 0.6694], ["O", 0.5508, 0.1638, 0.4198], ["O", 0.6541, 0.6399, 0.7672], ["Ga", 0.2437, 0.8035, 0.3788], ["Al", 0.6968, 0.1666, 0.3896], ["O", 0.7299, 0.0327, 0.313], ["O", 0.5758, 0.4053, 0.4052], ["O", 0.7216, 0.3862, 0.6934], ["O", 0.035, 0.6886, 0.788], ["O", 0.4434, 0.3256, 0.6369], ["Ga", 0.0931, 0.3218, 0.4847], ["O", 0.3436, 0.8162, 0.26], ["O", 0.6727, 0.9211, 0.7509], ["Al", 0.9321, 0.4221, 0.9284], ["O", 0.7821, 0.265, 0.4622], ["Ga", 0.9302, 0.2071, 0.1924], ["O", 0.5727, 0.7345, 0.1875], ["O", 0.2729, 0.7512, 0.7428], ["Ga", 0.5583, 0.542, 0.3295], ["O", 0.5438, 0.3667, 0.0816], ["O", 0.2865, 0.0446, 0.9962], ["O", 0.7603, 0.0687, 0.8786], ["Ga", 0.8203, 0.374, 0.5726], ["O", 0.5493, 0.4367, 0.8281], ["Ga", 0.6748, 0.7195, 0.0637], ["O", 0.4916, 0.017, 0.8702], ["O", 0.8057, 0.493, 0.4574], ["Al", 0.418, 0.1617, 0.6188], ["O", 0.3464, 0.0551, 0.2807], ["O", 0.4526, 0.7281, 0.8715], ["Ga", 0.4514, 0.0424, 0.4039], ["O", 0.4183, 0.5868, 0.2647], ["O", 0.0399, 0.4378, 0.8058], ["O", 0.1112, 0.2053, 0.8157], ["O", 0.1942, 0.81, 0.9281], ["O", 0.9475, 0.8573, 0.2146], ["O", 0.4104, 0.5664, 0.6597], ["O", 0.8296, 0.7124, 0.0624], ["O", 0.1506, 0.9778, 0.8082], ["Ga", 0.2766, 0.5246, 0.3187], ["Al", 0.1797, 0.0996, 0.7275], ["O", 0.6909, 0.5013, 0.2344], ["Ga", 0.4502, 0.3121, 0.4104], ["Al", 0.0684, 0.3182, 0.7195], ["O", 0.8349, 0.7996, 0.8314], ["Al", 0.5846, 0.3217, 0.7138], ["O", 0.0738, 0.4527, 0.3946], ["O", 0.1865, 0.4888, 0.1901], ["O", 0.531, 0.8992, 0.4072], ["Ga", 0.2906, 0.6675, 0.6135], ["O", 0.2202, 0.5676, 0.8894], ["O", 0.4204, 0.856, 0.0698], ["Ga", 0.0295, 0.9854, 0.1562], ["Ga", 0.4994, 0.8722, 0.9367], ["Al", 0.6999, 0.7762, 0.7076], ["O", 0.3395, 0.7707, 0.5063], ["O", 0.1866, 0.6529, 0.3788], ["Ga", 0.0322, 0.1704, 0.954], ["O", 0.81, 0.1517, 0.0867], ["O", 0.3333, 0.4369, 0.4424]]}, "structure_after_r2scan": {"lattice_angstrom": [[11.678, 0.113, -0.232], [0.113, 11.477, 0.186], [-0.232, 0.186, 11.43]], "sites_fractional": [["Ga", 0.1296, 0.8222, 0.7698], ["O", 0.8643, 0.5408, 0.8911], ["O", 0.3649, 0.287, 0.2534], ["O", 0.0153, 0.0048, 0.9868], ["O", 0.0637, 0.8523, 0.6182], ["O", 0.0422, 0.4507, 0.0511], ["O", 0.3953, 0.2501, 0.957], ["Ga", 0.7908, 0.6547, 0.4581], ["O", 0.6296, 0.6576, 0.4277], ["O", 0.7295, 0.3823, 0.9928], ["O", 0.3486, 0.1981, 0.4726], ["O", 0.5334, 0.1133, 0.1201], ["O", 0.1551, 0.9366, 0.3834], ["O", 0.0599, 0.1935, 0.102], ["Ga", 0.6128, 0.069, 0.7817], ["O", 0.7787, 0.7998, 0.3425], ["Ga", 0.7059, 0.5165, 0.883], ["Al", 0.1642, 0.9494, 0.9675], ["Ga", 0.9274, 0.6892, 0.9141], ["Ga", 0.0378, 0.4493, 0.2192], ["O", 0.9781, 0.6024, 0.2578], ["Ga", 0.4691, 0.8543, 0.5576], ["Ga", 0.1714, 0.5743, 0.0515], ["Al", 0.3713, 0.1124, 0.8941], ["Ga", 0.6229, 0.7964, 0.3353], ["Ga", 0.4433, 0.2445, 0.1255], ["Al", 0.9538, 0.719, 0.1573], ["O", 0.5485, 0.7553, 0.6532], ["O", 0.9702, 0.3227, 0.597], ["Al", 0.0486, 0.599, 0.3992], ["Al", 0.7572, 0.9178, 0.882], ["Al", 0.65, 0.4493, 0.1037], ["O", 0.6899, 0.2645, 0.249], ["O", 0.1172, 0.2256, 0.3529], ["Ga", 0.2599, 0.1821, 0.3285], ["Ga", 0.7608, 0.2289, 0.9356], ["Al", 0.1277, 0.5683, 0.7731], ["O", 0.1716, 0.9242, 0.1304], ["O", 0.3206, 0.1298, 0.7434], ["O", 0.9464, 0.0654, 0.2657], ["Ga", 0.3163, 0.4308, 0.6083], ["O", 0.9195, 0.9359, 0.4678], ["Al", 0.8599, 0.9371, 0.3207], ["O", 0.1874, 0.5534, 0.6325], ["Ga", 0.6806, 0.1248, 0.1657], ["O", 0.0439, 0.6856, 0.0407], ["Al", 0.3057, 0.701, 0.9101], ["O", 0.9558, 0.6786, 0.4806], ["O", 0.4207, 0.0075, 0.5632], ["O", 0.1128, 0.1079, 0.581], ["Ga", 0.3258, 0.9522, 0.1517], ["Al", 0.5147, 0.6272, 0.7543], ["O", 0.9099, 0.2782, 0.9022], ["Al", 0.9322, 0.8058, 0.5595], ["Al", 0.4154, 0.7197, 0.1666], ["O", 0.605, 0.2451, 0.8599], ["O", 0.9088, 0.3543, 0.24], ["O", 0.6369, 0.5811, 0.0176], ["O", 0.189, 0.3267, 0.6214], ["Ga", 0.0724, 0.9804, 0.504], ["O", 0.656, 0.858, 0.982], ["O", 0.3201, 0.6522, 0.0658], ["Al", 0.5089, 0.347, 0.926], ["Ga", 0.7778, 0.3863, 0.3289], ["O", 0.7945, 0.7547, 0.5936], ["O", 0.5671, 0.1624, 0.6582], ["O", 0.5488, 0.165, 0.4044], ["O", 0.6678, 0.6357, 0.778], ["Ga", 0.244, 0.8097, 0.3746], ["Al", 0.6926, 0.1721, 0.3803], ["O", 0.7296, 0.0383, 0.3064], ["O", 0.5687, 0.4011, 0.424], ["O", 0.7185, 0.3705, 0.6868], ["O", 0.0344, 0.6885, 0.789], ["O", 0.4332, 0.3213, 0.6524], ["Ga", 0.0926, 0.3085, 0.4836], ["O", 0.3465, 0.8175, 0.2606], ["O", 0.6681, 0.9179, 0.749], ["Al", 0.9592, 0.4237, 0.926], ["O", 0.7885, 0.2601, 0.453], ["Ga", 0.9312, 0.2071, 0.1866], ["O", 0.576, 0.7378, 0.1923], ["O", 0.2684, 0.7467, 0.7467], ["Ga", 0.5646, 0.5394, 0.3458], ["O", 0.5198, 0.3796, 0.0768], ["O", 0.2842, 0.0448, 0.9941], ["O", 0.7522, 0.0733, 0.8739], ["Ga", 0.8168, 0.3644, 0.5712], ["O", 0.5449, 0.459, 0.8235], ["Ga", 0.6805, 0.7208, 0.075], ["O", 0.4885, 0.0149, 0.8679], ["O", 0.8104, 0.4891, 0.457], ["Al", 0.4109, 0.1594, 0.6198], ["O", 0.3458, 0.0545, 0.2784], ["O", 0.4565, 0.7188, 0.8725], ["Ga", 0.4551, 0.0412, 0.4043], ["O", 0.4258, 0.592, 0.2757], ["O", 0.05, 0.4408, 0.8031], ["O", 0.1013, 0.2027, 0.8114], ["O", 0.1991, 0.8085, 0.9308], ["O", 0.9494, 0.8591, 0.2146], ["O", 0.4097, 0.5642, 0.6576], ["O", 0.8329, 0.7126, 0.065], ["O", 0.1425, 0.9782, 0.8056], ["Ga", 0.2854, 0.5361, 0.3237], ["Al", 0.172, 0.1003, 0.7222], ["O", 0.6854, 0.4993, 0.2425], ["Ga", 0.4452, 0.3126, 0.4044], ["Al", 0.0708, 0.3234, 0.7153], ["O", 0.8379, 0.803, 0.8334], ["Al", 0.5816, 0.3175, 0.7085], ["O", 0.0711, 0.4485, 0.398], ["O", 0.1931, 0.4953, 0.1998], ["O", 0.5359, 0.8978, 0.4137], ["Ga", 0.2932, 0.6708, 0.6153], ["O", 0.2246, 0.5658, 0.8948], ["O", 0.422, 0.8564, 0.0668], ["Ga", 0.034, 0.9874, 0.1599], ["Ga", 0.501, 0.8649, 0.9337], ["Al", 0.7008, 0.7714, 0.7088], ["O", 0.3377, 0.7789, 0.5092], ["O", 0.1884, 0.6568, 0.3837], ["Ga", 0.0242, 0.164, 0.9486], ["O", 0.8064, 0.1563, 0.0818], ["O", 0.3302, 0.4347, 0.4444]]}, "run_times": ["r²SCAN and HSE06 on the channel in our DFT code, 2 runs (3 to 12 atoms): 8 to 30 s each on 16 vCPUs (AMD EPYC, Intel Xeon).", "melt, quench and vibrations of the glass with PET-MAD, 6 runs (125 atoms): 1,431 to 3,516 s each on 4 vCPUs (AMD EPYC, Intel Xeon).", "r²SCAN relaxation of the glass in our DFT code, 6 runs (125 atoms): 185 to 654 s each on 16 vCPUs (AMD EPYC, Intel Xeon).", "levels of the glass in our DFT code, once with HSE06 and twice with dielectric-dependent PBE0, 6 runs (125 atoms): 289 to 630 s each on 16 vCPUs (AMD EPYC, Intel Xeon).", "melt and quench of the film with PET-MAD, 16 runs (147 atoms): 2,215 to 3,009 s each on 4 vCPUs (AMD EPYC).", "relaxation of the sheet on the film with PET-MAD and D3, 16 runs (183 atoms): 546 to 911 s each on 4 vCPUs (AMD EPYC).", "r²SCAN+rVV10 relaxation of the stack in our DFT code, 16 runs (183 atoms): 69 to 355 s each on 16 vCPUs (AMD EPYC, Intel Xeon)."]}